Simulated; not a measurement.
{"formula": "Sc3BiAsO", "space_group": "P2_1/m", "property": "electric field gradients and quadrupole couplings", "method": {"name": "r²SCAN", "program": "dft", "known_error": "In our tests on 74 crystals, 83 quadrupole couplings of various elements lay typically 10% from the measured ones, and within 25% four times in five, though small ones can be far off."}, "notes": ["The gradients are for atoms at rest. Vzz is the tensor's principal value of largest size. A coupling is the size of eQVzz/h, for the isotope's tabulated quadrupole moment Q (Stone, IAEA, INDC(NDS)-0833, 2021, and for Bi arXiv:2503.19488). A site's number counts its element's sites in the structure's order. The gradients are calculated with harder PAW data than usual, which can change the gradients at elements other than Bi by about a tenth.", "Spin–orbit coupling is left out, which can move the gradients at and beside Bi. In our tests it moved some heavy elements' by next to nothing, and Bi's in Bi₂Se₃ by over half."], "caution": "Some of these results are doubtful; see the notes after them.", "structure": {"cell": {"a": 8.311, "b": 3.884, "c": 8.339, "beta": 101.19}, "sites": [["Sc", "2e", 0.0804, 0.25, 0.3527], ["Sc", "2e", 0.3471, 0.25, 0.9882], ["Sc", "2e", 0.6258, 0.25, 0.3396], ["Bi", "2e", 0.6704, 0.25, 0.7158], ["As", "2e", 0.1483, 0.25, 0.6794], ["O", "2e", 0.5914, 0.25, 0.0857]], "relaxed_in": "r²SCAN", "starting_structure": "a calculated one from the Alexandria database"}, "values": {"sites": {"Sc1": {"Vzz_1e21_V_per_m2": 2.95, "asymmetry": 0.03, "isotope": "45Sc", "quadrupole_coupling_size_MHz": 15.7, "highest_NQR_line_MHz": 3.37}, "Sc2": {"Vzz_1e21_V_per_m2": 4.26, "asymmetry": 0.36, "isotope": "45Sc", "quadrupole_coupling_size_MHz": 22.7, "highest_NQR_line_MHz": 4.79}, "Sc3": {"Vzz_1e21_V_per_m2": -3.24, "asymmetry": 0.11, "isotope": "45Sc", "quadrupole_coupling_size_MHz": 17.3, "highest_NQR_line_MHz": 3.69}, "Bi": {"Vzz_1e21_V_per_m2": 17.3, "asymmetry": 0.39, "Vzz_axis": "at 77° to its shortest bond (to Sc)", "isotope": "209Bi", "quadrupole_coupling_size_MHz": 177, "highest_NQR_line_MHz": 29.1}, "As": {"Vzz_1e21_V_per_m2": 2.17, "asymmetry": 0.87, "isotope": "75As", "quadrupole_coupling_size_MHz": 16.3, "highest_NQR_line_MHz": 9.12}, "O": {"Vzz_1e21_V_per_m2": 0.8, "asymmetry": 0.67, "isotope": "17O", "quadrupole_coupling_size_MHz": 0.495, "highest_NQR_line_MHz": 0.138}}}, "ground_state": {"method": "r²SCAN", "program": "dft", "energy_above_hull_meV_per_atom": 98, "magnetic_order": "none"}, "notes_on_the_results": {"notes": ["By Löwdin's projections, Bi's p orbital along the axis of Vzz holds 1.40 electrons, and the two across it 1.36 each on average. These counts move charge from anions to cations, so they compare only between sites with like neighbours, and to about 0.03 electron. In our tests an imbalance of under 0.2 electron followed the gradient poorly.", "At Sc1, Sc2, Sc3, As and O, a coarser mesh of k-points may change the gradient by up to a quarter, or by 0.04 × 10²¹ V/m² where it is small.", "Where the asymmetry is near 1, Vzz's sign and axis say little."]}, "run_times": {"this_property": ["r²SCAN single point with electric field gradients, 2 runs (12 atoms, 800 eV cutoff): 47 s (336 k-points) and 84 s (720 k-points) on 16 vCPUs (Intel Xeon).", "r²SCAN single point (12 atoms, 336 k-points): 14 s on 16 vCPUs (AMD EPYC).", "Together these used 39 vCPU-minutes."]}}